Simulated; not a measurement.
{"formula": "Pd2Si", "space_group": "P-62m", "property": "relaxed structure and ground state", "method": {"name": "r²SCAN0", "program": "dft", "in_general": "The crystal is relaxed with density functional theory in a plane-wave PAW code, using r²SCAN0, a hybrid of r²SCAN with a quarter of exact exchange, with spin. DFT starts from a learned potential's guess (PET-MAD or PET-OMat) where that lies near the starting structure, and from the starting structure too where the guess goes far. A few collinear magnetic orders are tried wherever a moment survives, and the relaxation keeps the starting symmetry unless such an order lowers it. All this is at 0 K, for perfectly ordered crystals, without zero-point energy, spin–orbit coupling, a Hubbard U or long-range dispersion forces. Here r²SCAN relaxes each crystal first and searches its magnetic orders. r²SCAN0 then relaxes it again on a coarser k-mesh, and its energy is corrected to the usual mesh by the change that r²SCAN shows between the two. In HSE06, where we tested it, that leaves an error of about 2 meV per atom in an insulator, and up to 20 in a metal. Where both functionals give a crystal no moments and a gap of over 0.15 eV, and r²SCAN shows that the coarser mesh displaces its structure, that is corrected in the same way."}, "notes": ["r²SCAN0 began from r²SCAN's result, and ran on a coarser k-mesh. Its energy is corrected to the usual mesh by the change that r²SCAN shows between the two, which in a metal leaves it uncertain by 5 to 20 meV per atom."], "values": {"volume_Å3_per_atom": 13.81, "density_g_per_cm3": 9.66, "formation_energy_eV_per_atom": -0.864, "band_gap_eV": 0.0, "magnetic_order": "none"}, "structure": {"cell": {"a": 6.415, "c": 3.487}, "sites": [["Pd", "3f", 0.3936, 0, 0], ["Pd", "3g", 0.7354, 0, 0.5], ["Si", "1a", 0, 0, 0], ["Si", "2d", "1/3", "2/3", 0.5]], "relaxed_in": "r²SCAN0", "starting_structure": "a measured one from the Crystallography Open Database", "before_relaxation": {"space_group": "P-62m", "cell": {"a": 6.496, "c": 3.433}, "sites": [["Pd", "3f", 0.3938, 0, 0], ["Pd", "3g", 0.7364, 0, 0.5], ["Si", "1a", 0, 0, 0], ["Si", "2d", "1/3", "2/3", 0.5]]}}, "measured": ["Measured at an unlisted temperature: a = 6.496 Å and c = 3.433 Å (Acta Chemica Scandinavica 20, 2381, 1966; COD 9017376). The relaxed volume is 0.9% smaller. In the measured cell, the relaxed fractional coordinates put every atom within 0.01 Å of its measured place."], "notes_on_the_results": {"notes": ["Relaxed Pd₂Si: space group P-62m, 9 atoms in the primitive cell, 13.81 Å³ per atom, 9.66 g/cm³", "Neighbours: Pd1 has 5 Si (1 at 2.53 and 4 at 2.63 Å) and 6 Pd (2 at 2.80 and 4 at 2.83 Å). Pd2 has 4 Si (2 at 2.39 and 2 at 2.43 Å) and 8 Pd (2 at 2.80, 4 at 2.83 and 2 at 2.94 Å) [distorted cuboctahedron]. Si1 has 9 Pd (6 at 2.43 and 3 at 2.53 Å) [tricapped trigonal prism]. Si2 has 9 Pd (3 at 2.39 and 6 at 2.63 Å). The shortest Si–Si distance is 3.49 Å.", "Formation energy: −0.864 eV per atom, from fcc Pd (space group Fm-3m, ferromagnetic in the lowest state that our search found in r²SCAN0, unlike the real metal) and Si (space group Fd-3m).", "Magnetism: no moments. No lower state with moments came from a search in r²SCAN, or from a start with high spins in r²SCAN0.", "r²SCAN had relaxed the crystal to 14.11 Å³ per atom.", "Band gap (r²SCAN0): none, so it is a metal."]}, "run_times": {"this_calculation": ["r²SCAN single point, 7 runs (9 atoms): from 4 s (112 k-points) to 76 s (360 k-points, spin-polarised, light settings) on 4 vCPUs, summing to 3.3 min.", "r²SCAN relaxation (9 atoms, 396 k-points, 5 steps): 95 s on 4 vCPUs (Intel Xeon).", "r²SCAN0 single point, 3 runs (9 atoms, 112 k-points): from 26 s to 1.9 min (spin-polarised) on 16 vCPUs (AMD EPYC), summing to 3.8 min.", "r²SCAN0 relaxation (9 atoms, 112 k-points, 5 steps): 90 s on 16 vCPUs (AMD EPYC).", "Together these used 1.7 vCPU-hours."]}}